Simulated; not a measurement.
{"formula": "RhAgZn4", "space_group": "C2/m", "property": "plasma frequency and Fermi velocity", "method": {"name": "r²SCAN", "program": "The DFT code and BoltzTraP2 26.3.1", "known_error": "In our tests on 28 metals, its plasma frequencies missed the measured ones by 13% in the median and were mostly too high, most of all in the magnets Fe and FeSn, at 1.7 and 2.6 times the measured."}, "notes": ["BoltzTraP2 interpolated the bands from 713 irreducible k-points. The sums over the Fermi surface are at 300 K, without spin–orbit coupling. The plasma frequency is Drude's, unscreened. All electrons are taken to have one mean free path λ, which isn't calculated. Correlations that make electrons heavier are left out."], "structure": {"cell": {"a": 9.327, "b": 2.92, "c": 6.735, "beta": 111.1}, "sites": [["Rh", "2a", 0, 0, 0], ["Ag", "2c", 0, 0, 0.5], ["Zn", "4i", 0.3316, 0, 0.6811], ["Zn", "4i", 0.3352, 0, 0.1542]], "relaxed_in": "r²SCAN", "starting_structure": "a calculated one from the Alexandria database"}, "values": {"plasma_frequency_eV": 6.57, "rms_fermi_velocity_1e5_m_per_s": 9.08, "resistivity_times_mean_free_path_1e-16_ohm_m2": 10.8, "lowest_plasma_frequency_eV": 5.87, "highest_plasma_frequency_eV": 7.03, "resistivity_times_mean_free_path_along_best_axis_1e-16_ohm_m2": 9.49, "resistivity_times_mean_free_path_along_worst_axis_1e-16_ohm_m2": 12.7}, "ground_state": {"method": "r²SCAN", "program": "dft", "energy_above_hull_meV_per_atom": 82, "magnetic_order": "none"}, "notes_on_the_results": {"notes": ["The plasma frequency is 7.03 eV normal to the ab plane, 6.75 along a and 5.87 along b, with a root mean square of 6.57. On their own k-mesh, these sums have 0.29 states per eV and atom at the Fermi level.", "The resistivity times λ is 9.49 × 10⁻¹⁶ Ω m² normal to the ab plane, 10.5 along a and 12.7 along b, with a harmonic mean of 10.8."]}, "run_times": {"this_property": ["r²SCAN single point with band energies, 3 runs (6 atoms, 588 k-points): from 6 s (bands at 262 k-points) to 13 s (bands at 320 k-points) on 16 vCPUs, summing to 32 s.", "BoltzTraP2, band interpolation and Boltzmann transport, 2 runs (6 atoms, 4 bands): 10 s (262 irreducible k-points) and 11 s (713 irreducible k-points) on 4 vCPUs (Intel Xeon).", "Together these used 9.9 vCPU-minutes."]}}